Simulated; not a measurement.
{"subject": "Diffusion of O along the Σ3 (112)[1-10] symmetric tilt boundary of Cu (fcc)", "series": ["Solutes and the host's own atoms diffusing along the Σ3 (112)[1-10] symmetric tilt boundary of Cu (fcc), in which the moving element changes", "Diffusion of O along grain boundaries of Cu (fcc), in which the boundary changes", "Diffusion of O along the Σ3 (112)[1-10] symmetric tilt boundary of metals, in which the host changes"], "method": "Plane-wave PAW r²SCAN, at a cutoff of 540 eV, with no spin–orbit coupling, zero-point energy, tunnelling or entropy. The periodic cell has 232 sites and one defect, 8.0 Å from its images. Its size is fixed, as are the atoms at its second boundary, 21.3 Å away. The perfect crystal's cell has 108 sites, and meshes that are about as dense. A learned potential proposed the defect's forms and the hops between them, some of several atoms at once, within about 4.5 Å of the boundary. An optimiser of ours then relaxed on r²SCAN's forces the forms that might be lowest, and the forms and saddles of the lowest routes, aiming at 0.03 eV/Å, on 6 k-points and with a Gaussian smearing of 0.25 eV. Those runs had no spin. Hops in which atoms pass from site to site in a ring round the cell were left out. Each relaxed hop was traced from end to end, in steps that move no atom by more than about 1 Å, so a short one may have no points but its ends and its top. No frequencies were calculated. Each energy is a single point on 21 k-points, with a search for lower electronic states, extrapolated from a smearing of 0.15 eV. There the program solves a few k-points and interpolates to the rest, and the search's trials take a coarser mesh. The other methods are such single points on r²SCAN's deciding structures, on 21 k-points, scaled to their own volume of Cu: PBEsol (510 eV, lengths × 0.9964) and RPBE (510 eV, lengths × 1.0269). Lengths, charges and moments are r²SCAN's. A route is a chain of hops that carries O on without end, at least partly along the named direction, and its migration barrier is its highest point over that defect's lowest form. Each activation energy counts from the lowest state in its own cell, so where the boundary binds the mover it can have a higher one than the crystal and still carry more. An activation energy adds the cost of forming that defect from the lowest state of O in the same cell, with the host's atoms taken from or given to the perfect crystal. O was made to travel only as an interstitial.", "known_errors": "In random cases without a gap, a second search, twice as hard and on another potential, changed the easiest direction's value by 0.03 eV on average (2% of the mean value), and by over 0.1 eV in 4 of 32, and the other direction's by 0.02 eV on average (1% of the mean value), and by over 0.1 eV in 3 of 32. In tests, mostly of metals' grain boundaries, a new search in a cell of about twice the area changed the easiest direction's value by 0.15 eV on average (8% of the mean value), and by over 0.1 eV in 7 of 12, and the other direction's by 0.13 eV on average (6% of the mean value), and by over 0.1 eV in 3 of 11. One ordered boundary or interface at 0 K isn't a real one, which is more disordered and has many routes.", "lab_check": "This sort missed its lab check, of activation energies in metals. Differences between guests in one metal were off by 0.41 eV, or 148% of their measured size. Differences between metals' self-diffusion were off by 0.50 eV, or 54% of their measured size. Most guests' measurements are of the triple product, which includes segregation, and were compared with the route's top over the guest in the perfect crystal. The median of three of our higher-energy boundaries stood for a polycrystal. Each was taken in its easiest direction, though a real polycrystal needs the harder ones too.", "clean_boundary": {"method": "r²SCAN", "crystal": "fcc", "sigma": 3, "disorientation_deg": 60.0, "energy_J_m2": 0.657, "excess_volume_A": 0.1, "work_of_separation_J_m2": 2.94, "roomiest_hole_radius_A": 1.91, "roomiest_hole_radius_in_the_bulk_A": 1.79, "repeat_in_coincidence_cells": 1, "found_by": "A search of 1,000 trials on interatomic potentials, ranked by the learned PET-MAD, varied the grains' slide, the boundary's number of atoms and its repeat, at the crystal's composition. r²SCAN relaxed the lowest candidates, and this is the lowest of those that ended soundly, or the simplest that ties with it."}, "doubts": ["Some of these results are doubtful; see the notes after them."], "in_the_perfect_crystal": [{"defect": "O on a site", "searched": {"PET-MAD": {"starts": 5, "forms": 1}, "r²SCAN": {"forms": 1}}, "forms": [{"form": "A", "O": {"neighbours_A": {"Cu": [2.0, 2.0, 2.0, 2.0]}, "next_atom_beyond_those_A": 2.66, "Voronoi_volume_A3": 10.8, "from_the_nearest_Cu_site_A": 0.98, "Bader_charge_e": -1.06}, "over_the_lowest_form_eV": {"r²SCAN": 0.0}}], "lowest_form_over_the_lowest_state_of_O_here_eV": {"r²SCAN": 0.28, "PBEsol": 0.25, "RPBE": 0.21}}, {"defect": "O as an interstitial", "searched": {"PET-MAD": {"starts": 23, "forms": 2, "paths": 8}, "r²SCAN": {"forms": 2, "paths": 1}}, "forms": [{"form": "A", "O": {"neighbours_A": {"Cu": [1.96, 1.96, 1.96, 1.97, 1.97, 1.97]}, "next_atom_beyond_those_A": 3.13, "Voronoi_volume_A3": 7.6, "Bader_charge_e": -1.17}, "over_the_lowest_form_eV": {"r²SCAN": 0.0}}, {"form": "B", "O": {"neighbours_A": {"Cu": [1.85, 1.85, 1.85, 1.85]}, "next_atom_beyond_those_A": 2.99, "Voronoi_volume_A3": 9.1, "Bader_charge_e": -1.09}, "over_the_lowest_form_eV": {"r²SCAN": 0.46}}], "lowest_form_over_the_lowest_state_of_O_here_eV": {"r²SCAN": 0.0, "PBEsol": 0.0, "RPBE": 0.0}, "main_hops": [{"hop": 1, "between_forms": ["A", "B"], "atoms_that_move_A": [["O", 1.54]], "O_at_the_top": {"neighbours_A": {"Cu": [1.84, 1.84, 1.85, 2.1]}, "next_atom_beyond_those_A": 2.49, "Voronoi_volume_A3": 8.6, "Bader_charge_e": -1.1}, "top_over_its_two_ends_eV": {"r²SCAN": [0.59, 0.14]}, "top_over_the_lowest_form_eV": {"r²SCAN": 0.59}}], "lowest_route_in_any_direction": {"hops_in_a_repeat": 2, "repeat_A": 2.53, "highest_hop": 1, "migration_barrier_eV": {"r²SCAN": 0.59, "PBEsol": 0.57, "RPBE": 0.47}}}], "at_the_boundary": [{"defect": "O on a site", "searched": {"PET-MAD": {"starts": 28, "forms": 14}, "r²SCAN": {"forms": 3}}, "forms": [{"form": "A", "O": {"height_A": 0.07, "neighbours_A": {"Cu": [1.95, 1.95, 1.96, 1.96, 2.03]}, "next_atom_beyond_those_A": 3.08, "Voronoi_volume_A3": 10.1, "from_the_nearest_Cu_site_A": 1.65, "Bader_charge_e": -1.12}, "over_the_lowest_form_eV": {"r²SCAN": 0.0}}, {"form": "B", "O": {"height_A": 0.3, "neighbours_A": {"Cu": [1.95, 1.95, 1.96, 1.96]}, "next_atom_beyond_those_A": 2.71, "Voronoi_volume_A3": 10.5, "from_the_nearest_Cu_site_A": 0.97, "Bader_charge_e": -1.09}, "over_the_lowest_form_eV": {"r²SCAN": 0.08}}]}, {"defect": "O as an interstitial", "searched": {"PET-MAD": {"starts": 97, "forms": 29, "paths": 217}, "r²SCAN": {"forms": 6, "paths": 7, "further_tops_looked_at": 13}}, "forms": [{"form": "A", "O": {"height_A": 0.49, "neighbours_A": {"Cu": [1.95, 1.95, 1.95, 1.98, 2.0]}, "next_atom_beyond_those_A": 3.04, "Voronoi_volume_A3": 9.3, "Bader_charge_e": -1.11}, "over_the_lowest_form_eV": {"r²SCAN": 0.0}}, {"form": "B", "O": {"height_A": 0.07, "neighbours_A": {"Cu": [1.95, 1.98, 1.98, 2.02, 2.02, 2.41]}, "next_atom_beyond_those_A": 2.95, "Voronoi_volume_A3": 8.8, "Bader_charge_e": -1.12}, "over_the_lowest_form_eV": {"r²SCAN": 0.09}}, {"form": "C", "O": {"height_A": 0.11, "neighbours_A": {"Cu": [2.01, 2.01, 2.01, 2.03, 2.05, 2.06]}, "next_atom_beyond_those_A": 2.9, "Voronoi_volume_A3": 8.6, "Bader_charge_e": -1.13}, "over_the_lowest_form_eV": {"r²SCAN": 0.18}}, {"form": "D", "O": {"height_A": 1.18, "neighbours_A": {"Cu": [2.03, 2.03, 2.04, 2.04, 2.05, 2.06]}, "next_atom_beyond_those_A": 2.36, "Voronoi_volume_A3": 7.9, "Bader_charge_e": -1.14}, "over_the_lowest_form_eV": {"r²SCAN": 0.35}}, {"form": "E", "O": {"height_A": 1.36, "neighbours_A": {"Cu": [1.91, 1.93, 1.93, 1.94, 1.94]}, "next_atom_beyond_those_A": 2.79, "Voronoi_volume_A3": 8.4, "Bader_charge_e": -1.13}, "over_the_lowest_form_eV": {"r²SCAN": 0.38}}, {"form": "F", "O": {"height_A": 2.13, "neighbours_A": {"Cu": [1.86, 1.87, 1.92, 1.92]}, "next_atom_beyond_those_A": 2.82, "Voronoi_volume_A3": 9.9, "Bader_charge_e": -1.08}, "host_atoms_well_off_their_sites": 2, "over_the_lowest_form_eV": {"r²SCAN": 0.82}}], "lowest_form_over_the_lowest_state_of_O_here_eV": {"r²SCAN": 0.0, "PBEsol": 0.0, "RPBE": 0.0}, "main_hops": [{"hop": 1, "between_forms": ["A", "B"], "atoms_that_move_A": [["O", 1.48]], "O_at_the_top": {"height_A": 0.16, "neighbours_A": {"Cu": [1.92, 1.92, 2.01, 2.15, 2.22]}, "next_atom_beyond_those_A": 2.61, "Voronoi_volume_A3": 9.1, "Bader_charge_e": -1.1}, "top_over_its_two_ends_eV": {"r²SCAN": [0.31, 0.23]}, "top_over_the_lowest_form_eV": {"r²SCAN": 0.31}}, {"hop": 2, "between_forms": ["E", "D"], "atoms_that_move_A": [["O", 0.97]], "O_at_the_top": {"height_A": 1.27, "neighbours_A": {"Cu": [1.96, 1.96, 1.96, 1.96]}, "next_atom_beyond_those_A": 2.19, "Voronoi_volume_A3": 8.1, "Bader_charge_e": -1.13}, "top_over_its_two_ends_eV": {"r²SCAN": [0.06, 0.09]}, "top_over_the_lowest_form_eV": {"r²SCAN": 0.44}}, {"hop": 3, "between_forms": ["F", "D"], "atoms_that_move_A": [["O", 1.94], ["Cu", 0.84]], "O_at_the_top": {"height_A": 1.97, "neighbours_A": {"Cu": [1.87, 1.88, 1.91]}, "next_atom_beyond_those_A": 2.16, "Voronoi_volume_A3": 9.6, "Bader_charge_e": -1.09}, "top_over_its_two_ends_eV": {"r²SCAN": [0.05, 0.52]}, "top_over_the_lowest_form_eV": {"r²SCAN": 0.87}}, {"hop": 4, "between_forms": ["B", "E"], "atoms_that_move_A": [["O", 2.11]], "O_at_the_top": {"height_A": 0.71, "neighbours_A": {"Cu": [1.83, 1.85, 1.86]}, "next_atom_beyond_those_A": 2.44, "Voronoi_volume_A3": 9.5, "Bader_charge_e": -1.08}, "top_over_its_two_ends_eV": {"r²SCAN": [0.88, 0.58]}, "top_over_the_lowest_form_eV": {"r²SCAN": 0.96}}, {"hop": 5, "between_forms": ["F", "C"], "atoms_that_move_A": [["O", 2.69], ["Cu", 1.11]], "O_at_the_top": {"height_A": 1.56, "neighbours_A": {"Cu": [1.85, 1.86, 1.88, 1.93]}, "next_atom_beyond_those_A": 2.8, "Voronoi_volume_A3": 9.8, "Bader_charge_e": -1.09}, "top_over_its_two_ends_eV": {"r²SCAN": [0.31, 0.95]}, "top_over_the_lowest_form_eV": {"r²SCAN": 1.13}}], "lowest_route_along_[1-10]": {"hops_in_a_repeat": 2, "repeat_A": {"[1-10]": 2.53, "[11-1]": 0.0}, "highest_hop": 1, "migration_barrier_eV": {"r²SCAN": 0.31, "PBEsol": 0.29, "RPBE": 0.27}}, "lowest_route_along_[11-1]": {"hops_in_a_repeat": 5, "repeat_A": {"[1-10]": 2.53, "[11-1]": 6.19}, "highest_hop": 5, "migration_barrier_eV": {"r²SCAN": 1.13, "PBEsol": 1.18, "RPBE": 0.93}}}], "result": {"in the perfect crystal": {"carried_in_r²SCAN_by": "O as an interstitial", "activation_energy_eV": {"r²SCAN": 0.59, "PBEsol": 0.57, "RPBE": 0.47}}, "along [1-10]": {"carried_in_r²SCAN_by": "O as an interstitial", "activation_energy_eV": {"r²SCAN": 0.31, "PBEsol": 0.29, "RPBE": 0.27}}, "along [11-1]": {"carried_in_r²SCAN_by": "O as an interstitial", "activation_energy_eV": {"r²SCAN": 1.13, "PBEsol": 1.18, "RPBE": 0.93}}, "segregation_energy_eV_negative_if_bound": {"r²SCAN": -0.76, "PBEsol": -0.77, "RPBE": -0.66}, "easiest_top_over_the_lowest_state_in_the_perfect_crystal_eV": {"r²SCAN": -0.44, "PBEsol": -0.48, "RPBE": -0.39}, "easiest_direction_less_the_perfect_crystal_eV": {"r²SCAN": -0.28, "PBEsol": -0.29, "RPBE": -0.19}, "agreement": "The methods agree on the sign. In r²SCAN, PBEsol and RPBE the activation energy is lower along the boundary. They span 0.10 eV, or 34% of the largest.", "with_the_segregation_energy_counted": {"about": "That difference plus the segregation energy is the change in the activation energy of the flux of O, while it's dilute and in equilibrium with the perfect crystal. A strongly bound one soon fills its sites, and then gains less.", "easiest_direction_less_the_perfect_crystal_eV": {"r²SCAN": -1.04, "PBEsol": -1.05, "RPBE": -0.85}, "agreement": "The methods agree on the sign. In r²SCAN, PBEsol and RPBE that flux has a lower activation energy along the boundary. They span 0.20 eV, or 19% of the largest."}, "log10_rates": {"about": "The common logarithm of (kT/h) exp(−E/kT), per second, with that activation energy as E. The prefactor is assumed, and entropies and correlation are left out, so it may be off by a few powers of ten.", "at_100_C": {"easiest direction": {"r²SCAN": 8.7, "PBEsol": 9.0, "RPBE": 9.2, "spread": 0.5}, "perfect crystal": {"r²SCAN": 4.9, "PBEsol": 5.2, "RPBE": 6.5, "spread": 1.6}}, "at_400_C": {"easiest direction": {"r²SCAN": 10.8, "PBEsol": 11.0, "RPBE": 11.1, "spread": 0.3}, "perfect crystal": {"r²SCAN": 8.7, "PBEsol": 8.9, "RPBE": 9.6, "spread": 0.9}}}}, "structures": {"of": "O as an interstitial, at the boundary, relaxed in r²SCAN", "cell_A": [[5.0567, 6.1932, 0.0], [-5.0567, 6.1932, 0.0], [0.0, 0.0, 42.5377]], "boundary_at_z_A": 21.27, "symbols": "Cu Cu Cu Cu Cu Cu Cu Cu Cu Cu Cu Cu Cu Cu Cu Cu Cu Cu Cu Cu Cu Cu Cu Cu Cu Cu Cu Cu Cu Cu Cu Cu Cu Cu Cu Cu Cu Cu Cu Cu Cu Cu Cu Cu Cu Cu Cu Cu Cu Cu Cu Cu Cu Cu Cu Cu Cu Cu Cu Cu Cu Cu Cu Cu Cu Cu Cu Cu Cu Cu Cu Cu Cu Cu Cu Cu Cu Cu Cu Cu Cu Cu Cu Cu Cu Cu Cu Cu Cu Cu Cu Cu Cu Cu Cu Cu Cu Cu Cu Cu Cu Cu Cu Cu Cu Cu Cu Cu Cu Cu Cu Cu Cu Cu Cu Cu Cu Cu Cu Cu Cu Cu Cu Cu Cu Cu Cu Cu Cu Cu Cu Cu Cu Cu Cu Cu Cu Cu Cu Cu Cu Cu Cu Cu Cu Cu Cu Cu Cu Cu Cu Cu Cu Cu Cu Cu Cu Cu Cu Cu Cu Cu Cu Cu Cu Cu Cu Cu Cu Cu Cu Cu Cu Cu Cu Cu Cu Cu Cu Cu Cu Cu Cu Cu Cu Cu Cu Cu Cu Cu Cu Cu Cu Cu Cu Cu Cu Cu Cu Cu Cu Cu Cu Cu Cu Cu Cu Cu Cu Cu Cu Cu Cu Cu Cu Cu Cu Cu Cu Cu Cu Cu Cu Cu Cu Cu Cu Cu Cu Cu Cu Cu O", "lowest_form_A": [[-1.26, 10.34, 0.87], [-2.53, 6.25, 0.92], [-2.53, 9.82, 40.98], [-1.26, 11.95, 41.42], [-1.26, 8.12, 42.4], [1.26, 4.15, 0.87], [0.0, 0.06, 0.92], [0.0, 3.63, 40.98], [1.26, 5.76, 41.42], [1.26, 1.93, 42.4], [1.26, 10.34, 0.87], [0.0, 6.25, 0.92], [0.0, 9.82, 40.98], [1.26, 11.95, 41.42], [1.26, 8.12, 42.4], [3.79, 10.34, 0.87], [2.53, 6.25, 0.92], [2.53, 9.82, 40.98], [3.79, 11.95, 41.42], [3.79, 8.12, 42.4], [-2.53, 8.51, 2.02], [-1.26, 6.56, 2.95], [-2.52, 10.67, 3.24], [-1.26, 8.69, 4.2], [-2.53, 6.63, 5.01], [-1.26, 10.76, 5.55], [-2.53, 8.72, 6.38], [-1.26, 6.64, 7.14], [-2.53, 10.77, 7.78], [-1.26, 8.71, 8.56], [-2.53, 6.64, 9.29], [-1.27, 10.77, 9.99], [-2.53, 8.7, 10.74], [-1.26, 6.64, 11.47], [-2.53, 10.76, 12.18], [-1.26, 8.7, 12.92], [-2.53, 6.63, 13.64], [-1.27, 10.76, 14.36], [-2.52, 8.69, 15.1], [-1.26, 6.63, 15.82], [-2.53, 10.75, 16.54], [-1.25, 8.7, 17.31], [-2.53, 6.62, 17.97], [-1.25, 10.75, 18.72], [-2.42, 8.71, 19.45], [-1.25, 6.56, 20.14], [-1.24, 10.25, 21.14], [-1.24, 8.06, 22.44], [-2.54, 12.16, 22.11], [-2.52, 10.03, 23.37], [-1.27, 12.09, 24.19], [-2.52, 7.96, 24.79], [-1.26, 9.99, 25.56], [-2.53, 12.05, 26.31], [-1.26, 7.92, 26.97], [-2.53, 9.97, 27.73], [-1.27, 12.03, 28.48], [-2.53, 7.9, 29.17], [-1.27, 9.95, 29.91], [-2.53, 12.01, 30.64], [-1.27, 7.87, 31.35], [-2.53, 9.93, 32.09], [-1.27, 11.99, 32.82], [-2.53, 7.86, 33.53], [-1.27, 9.91, 34.28], [-2.53, 11.97, 34.99], [-1.26, 7.84, 35.7], [-2.53, 9.9, 36.48], [-1.26, 11.95, 37.16], [-2.53, 7.82, 37.87], [-1.26, 9.88, 38.69], [-2.53, 11.92, 39.31], [-1.26, 7.8, 40.02], [0.0, 2.32, 2.02], [1.27, 0.37, 2.95], [0.0, 4.47, 3.24], [1.27, 2.5, 4.2], [0.0, 0.44, 5.01], [1.27, 4.57, 5.55], [0.0, 2.52, 6.38], [1.26, 0.45, 7.14], [0.0, 4.58, 7.78], [1.26, 2.52, 8.56], [-0.0, 0.44, 9.29], [1.26, 4.57, 9.99], [-0.0, 2.51, 10.74], [1.26, 0.44, 11.47], [-0.0, 4.57, 12.18], [1.26, 2.5, 12.92], [-0.01, 0.44, 13.64], [1.26, 4.57, 14.37], [-0.01, 2.5, 15.1], [1.26, 0.44, 15.81], [-0.01, 4.56, 16.54], [1.26, 2.49, 17.28], [-0.01, 0.42, 17.97], [1.26, 4.56, 18.69], [-0.12, 2.52, 19.45], [1.26, 0.28, 20.11], [1.26, 4.11, 21.15], [1.26, 1.8, 22.7], [-0.01, 5.97, 22.11], [-0.03, 3.84, 23.37], [1.26, 5.88, 24.19], [-0.03, 1.76, 24.78], [1.26, 3.79, 25.56], [-0.01, 5.86, 26.31], [1.26, 1.72, 26.98], [-0.01, 3.77, 27.73], [1.26, 5.84, 28.46], [-0.01, 1.7, 29.17], [1.26, 3.76, 29.91], [-0.0, 5.82, 30.64], [1.26, 1.68, 31.35], [-0.0, 3.74, 32.09], [1.26, 5.8, 32.82], [-0.0, 1.66, 33.53], [1.26, 3.72, 34.28], [-0.0, 5.78, 34.99], [1.26, 1.65, 35.7], [0.0, 3.7, 36.48], [1.26, 5.76, 37.16], [0.0, 1.63, 37.87], [1.26, 3.68, 38.69], [0.0, 5.73, 39.31], [1.27, 1.61, 40.02], [0.0, 8.51, 2.02], [1.27, 6.56, 2.95], [0.0, 10.67, 3.24], [1.27, 8.69, 4.2], [0.0, 6.63, 5.01], [1.27, 10.76, 5.55], [0.0, 8.72, 6.38], [1.26, 6.64, 7.14], [0.0, 10.77, 7.78], [1.26, 8.71, 8.56], [0.0, 6.64, 9.29], [1.26, 10.77, 9.99], [0.0, 8.7, 10.74], [1.26, 6.64, 11.46], [-0.0, 10.76, 12.17], [1.26, 8.7, 12.92], [0.0, 6.63, 13.64], [1.26, 10.76, 14.35], [-0.0, 8.69, 15.12], [1.26, 6.63, 15.83], [0.0, 10.76, 16.53], [1.26, 8.68, 17.33], [-0.01, 6.63, 18.0], [1.26, 10.72, 18.71], [0.02, 8.67, 19.63], [1.26, 6.55, 20.14], [1.26, 10.29, 21.11], [1.26, 8.1, 22.26], [-0.02, 12.14, 22.13], [0.0, 10.02, 23.35], [1.26, 12.08, 24.21], [0.01, 7.95, 24.71], [1.26, 9.99, 25.55], [-0.01, 12.05, 26.33], [1.26, 7.92, 26.96], [-0.0, 9.97, 27.74], [1.26, 12.03, 28.48], [-0.0, 7.9, 29.17], [1.26, 9.95, 29.92], [-0.0, 12.01, 30.64], [1.26, 7.88, 31.35], [-0.0, 9.93, 32.1], [1.26, 11.99, 32.82], [-0.0, 7.86, 33.53], [1.26, 9.91, 34.28], [-0.0, 11.97, 34.99], [1.26, 7.84, 35.7], [0.0, 9.9, 36.48], [1.26, 11.95, 37.16], [0.0, 7.82, 37.87], [1.26, 9.88, 38.69], [0.0, 11.92, 39.31], [1.27, 7.8, 40.02], [2.53, 8.51, 2.02], [3.8, 6.56, 2.95], [2.53, 10.67, 3.24], [3.8, 8.69, 4.2], [2.53, 6.63, 5.01], [3.79, 10.76, 5.55], [2.53, 8.72, 6.38], [3.79, 6.64, 7.14], [2.53, 10.77, 7.78], [3.79, 8.71, 8.56], [2.53, 6.64, 9.29], [3.79, 10.77, 9.99], [2.53, 8.7, 10.74], [3.79, 6.64, 11.47], [2.53, 10.76, 12.17], [3.79, 8.7, 12.92], [2.52, 6.63, 13.64], [3.79, 10.76, 14.36], [2.52, 8.69, 15.12], [3.78, 6.63, 15.82], [2.52, 10.76, 16.53], [3.77, 8.7, 17.31], [2.52, 6.63, 18.0], [3.76, 10.75, 18.72], [2.49, 8.67, 19.63], [3.77, 6.56, 20.14], [3.76, 10.25, 21.14], [3.75, 8.06, 22.44], [2.54, 12.14, 22.13], [2.51, 10.02, 23.35], [3.78, 12.09, 24.19], [2.5, 7.95, 24.71], [3.77, 9.99, 25.55], [2.52, 12.05, 26.33], [3.78, 7.92, 26.97], [2.52, 9.97, 27.74], [3.79, 12.03, 28.48], [2.52, 7.9, 29.17], [3.79, 9.95, 29.91], [2.53, 12.01, 30.64], [3.79, 7.88, 31.35], [2.53, 9.93, 32.1], [3.79, 11.99, 32.82], [2.53, 7.86, 33.53], [3.79, 9.91, 34.28], [2.53, 11.97, 34.99], [3.79, 7.84, 35.7], [2.53, 9.9, 36.48], [3.79, 11.95, 37.16], [2.53, 7.82, 37.87], [3.79, 9.88, 38.69], [2.53, 11.92, 39.31], [3.79, 7.8, 40.02], [1.26, 2.17, 20.78]], "top_of_the_easiest_route_A": [[-1.26, 10.34, 0.87], [-2.53, 6.25, 0.92], [-2.53, 9.82, 40.98], [-1.26, 11.95, 41.42], [-1.26, 8.12, 42.4], [1.26, 4.15, 0.87], [0.0, 0.06, 0.92], [0.0, 3.63, 40.98], [1.26, 5.76, 41.42], [1.26, 1.93, 42.4], [1.26, 10.34, 0.87], [0.0, 6.25, 0.92], [0.0, 9.82, 40.98], [1.26, 11.95, 41.42], [1.26, 8.12, 42.4], [3.79, 10.34, 0.87], [2.53, 6.25, 0.92], [2.53, 9.82, 40.98], [3.79, 11.95, 41.42], [3.79, 8.12, 42.4], [-2.52, 8.52, 2.02], [-1.26, 6.56, 2.95], [-2.52, 10.67, 3.24], [-1.26, 8.7, 4.2], [-2.52, 6.63, 5.01], [-1.25, 10.76, 5.55], [-2.52, 8.72, 6.38], [-1.25, 6.65, 7.14], [-2.52, 10.78, 7.78], [-1.25, 8.72, 8.56], [-2.51, 6.65, 9.29], [-1.25, 10.78, 9.99], [-2.51, 8.72, 10.74], [-1.25, 6.65, 11.46], [-2.51, 10.78, 12.18], [-1.24, 8.71, 12.92], [-2.51, 6.64, 13.63], [-1.24, 10.77, 14.36], [-2.5, 8.71, 15.09], [-1.24, 6.64, 15.8], [-2.5, 10.77, 16.54], [-1.22, 8.71, 17.26], [-2.5, 6.63, 17.97], [-1.21, 10.77, 18.7], [-2.44, 8.73, 19.32], [-1.23, 6.55, 20.12], [-1.25, 10.27, 21.1], [-1.3, 8.05, 22.42], [-2.55, 12.15, 22.11], [-2.56, 10.04, 23.41], [-1.29, 12.08, 24.19], [-2.54, 7.95, 24.81], [-1.28, 9.98, 25.56], [-2.56, 12.05, 26.3], [-1.28, 7.91, 26.98], [-2.56, 9.96, 27.73], [-1.3, 12.02, 28.48], [-2.55, 7.89, 29.17], [-1.29, 9.94, 29.92], [-2.56, 12.0, 30.64], [-1.29, 7.87, 31.36], [-2.55, 9.93, 32.09], [-1.29, 11.98, 32.82], [-2.55, 7.85, 33.53], [-1.28, 9.91, 34.28], [-2.54, 11.97, 34.99], [-1.28, 7.84, 35.7], [-2.54, 9.89, 36.48], [-1.27, 11.95, 37.16], [-2.54, 7.82, 37.87], [-1.27, 9.87, 38.7], [-2.53, 11.92, 39.32], [-1.27, 7.8, 40.02], [0.0, 2.32, 2.02], [1.27, 0.37, 2.95], [0.01, 4.48, 3.24], [1.27, 2.5, 4.2], [0.01, 0.44, 5.01], [1.28, 4.57, 5.55], [0.01, 2.53, 6.38], [1.28, 0.45, 7.14], [0.01, 4.58, 7.78], [1.28, 2.52, 8.56], [0.01, 0.45, 9.29], [1.28, 4.58, 9.99], [0.02, 2.52, 10.74], [1.28, 0.45, 11.46], [0.02, 4.58, 12.18], [1.28, 2.52, 12.92], [0.02, 0.45, 13.64], [1.28, 4.58, 14.36], [0.01, 2.52, 15.1], [1.29, 0.45, 15.8], [0.02, 4.58, 16.53], [1.27, 2.51, 17.26], [0.03, 0.46, 17.99], [1.28, 4.57, 18.71], [-0.04, 2.52, 19.5], [1.28, 0.42, 20.13], [1.22, 4.06, 21.16], [1.14, 1.78, 22.77], [-0.02, 5.95, 22.11], [-0.07, 3.84, 23.38], [1.23, 5.88, 24.18], [-0.08, 1.75, 24.82], [1.22, 3.78, 25.56], [-0.04, 5.85, 26.3], [1.23, 1.71, 27.0], [-0.04, 3.77, 27.73], [1.23, 5.83, 28.46], [-0.03, 1.7, 29.18], [1.24, 3.75, 29.91], [-0.02, 5.81, 30.64], [1.24, 1.68, 31.36], [-0.02, 3.73, 32.09], [1.24, 5.79, 32.82], [-0.02, 1.66, 33.53], [1.25, 3.72, 34.28], [-0.02, 5.78, 34.99], [1.25, 1.64, 35.7], [-0.01, 3.7, 36.48], [1.25, 5.76, 37.16], [-0.01, 1.63, 37.87], [1.26, 3.68, 38.69], [-0.0, 5.73, 39.31], [1.26, 1.61, 40.02], [0.0, 8.51, 2.02], [1.27, 6.56, 2.95], [0.01, 10.67, 3.24], [1.27, 8.7, 4.2], [0.01, 6.63, 5.01], [1.28, 10.76, 5.55], [0.01, 8.72, 6.38], [1.28, 6.65, 7.14], [0.01, 10.78, 7.78], [1.28, 8.72, 8.55], [0.02, 6.65, 9.29], [1.28, 10.78, 9.99], [0.02, 8.71, 10.73], [1.28, 6.65, 11.46], [0.02, 10.78, 12.18], [1.29, 8.71, 12.92], [0.02, 6.64, 13.64], [1.29, 10.77, 14.35], [0.03, 8.71, 15.1], [1.28, 6.65, 15.83], [0.04, 10.78, 16.53], [1.29, 8.72, 17.34], [0.02, 6.65, 17.99], [1.3, 10.77, 18.74], [0.04, 8.68, 19.59], [1.27, 6.56, 20.14], [1.24, 10.28, 21.12], [1.21, 8.09, 22.28], [-0.03, 12.14, 22.1], [-0.04, 10.02, 23.34], [1.22, 12.07, 24.21], [-0.03, 7.95, 24.68], [1.22, 9.97, 25.55], [-0.04, 12.04, 26.33], [1.23, 7.91, 26.94], [-0.03, 9.96, 27.74], [1.23, 12.02, 28.48], [-0.02, 7.89, 29.17], [1.24, 9.94, 29.92], [-0.03, 12.0, 30.65], [1.24, 7.87, 31.36], [-0.02, 9.93, 32.1], [1.24, 11.98, 32.82], [-0.02, 7.85, 33.53], [1.25, 9.91, 34.28], [-0.02, 11.97, 34.99], [1.25, 7.84, 35.71], [-0.01, 9.89, 36.48], [1.25, 11.95, 37.16], [-0.01, 7.82, 37.87], [1.26, 9.88, 38.7], [-0.0, 11.92, 39.31], [1.26, 7.8, 40.02], [2.53, 8.52, 2.02], [3.8, 6.56, 2.95], [2.54, 10.67, 3.24], [3.8, 8.7, 4.2], [2.54, 6.64, 5.01], [3.8, 10.76, 5.55], [2.54, 8.72, 6.38], [3.8, 6.65, 7.14], [2.54, 10.78, 7.78], [3.81, 8.72, 8.56], [2.54, 6.65, 9.29], [3.81, 10.78, 9.98], [2.54, 8.72, 10.73], [3.81, 6.65, 11.46], [2.55, 10.78, 12.17], [3.81, 8.71, 12.92], [2.55, 6.65, 13.65], [3.81, 10.77, 14.35], [2.55, 8.71, 15.12], [3.81, 6.64, 15.83], [2.55, 10.77, 16.53], [3.8, 8.7, 17.31], [2.54, 6.64, 18.0], [3.81, 10.74, 18.72], [2.53, 8.68, 19.64], [3.8, 6.6, 20.14], [3.76, 10.25, 21.12], [3.72, 8.07, 22.35], [2.51, 12.11, 22.12], [2.48, 10.01, 23.35], [3.75, 12.08, 24.19], [2.48, 7.94, 24.69], [3.73, 9.98, 25.56], [2.49, 12.04, 26.33], [3.74, 7.91, 26.98], [2.49, 9.96, 27.74], [3.76, 12.02, 28.47], [2.49, 7.89, 29.17], [3.76, 9.94, 29.91], [2.5, 12.0, 30.65], [3.76, 7.87, 31.36], [2.51, 9.93, 32.1], [3.77, 11.98, 32.82], [2.51, 7.85, 33.53], [3.78, 9.91, 34.28], [2.51, 11.97, 34.99], [3.78, 7.84, 35.7], [2.52, 9.89, 36.48], [3.78, 11.95, 37.16], [2.52, 7.82, 37.87], [3.79, 9.88, 38.69], [2.52, 11.92, 39.31], [3.79, 7.8, 40.02], [2.0, 2.21, 21.1]]}, "notes_on_the_results": {"doubts": ["For O as an interstitial, at the boundary: in this narrow cell it can travel through its periodic image, by a closed row of displaced atoms or by leaving a part of itself behind, which is no lone defect's route. Such forms, and the hops whose proposed paths do so, were set aside. ", "For O as an interstitial, at the boundary: at its highest point along [11-1] the two sides have sheared by 0.4 Å, which one defect couldn't do to a wide boundary, so that barrier may depend on the cell's width."]}, "run_times": ["search for forms and paths on the learned potential PET-MAD, 17 runs (108 to 233 atoms): 3 to 474 s each on 8 vCPUs (AMD EPYC, Intel Xeon).", "search for forms and paths on the learned potential PET-MAD, 2 runs (233 atoms): 1,810 to 3,421 s each on 16 vCPUs (Intel Xeon).", "r²SCAN relaxations of forms, paths and saddles in the DFT code, 22 runs (232 to 233 atoms): 150 to 5,851 s each on 32 vCPUs (AMD EPYC, AMD EPYC 9755, Intel Xeon, Intel Xeon Platinum 8488C).", "r²SCAN single point, with a search for lower electronic states, in the DFT code, 17 runs (108 to 233 atoms): 37 to 171 s each on one H100.", "PBEsol stresses of the perfect crystal, for its lattice, in the DFT code (1 atoms): 4 s on 16 vCPUs (AMD EPYC).", "PBEsol single point, with a search for lower electronic states, in the DFT code, 7 runs (108 to 233 atoms): 23 to 59 s each on one H100.", "RPBE stresses of the perfect crystal, for its lattice, in the DFT code (1 atoms): 5 s on 16 vCPUs (AMD EPYC).", "RPBE single point, with a search for lower electronic states, in the DFT code, 7 runs (108 to 233 atoms): 26 to 66 s each on one H100.", "r²SCAN single point, with a search for lower electronic states, in the DFT code (232 atoms): 1,983 s on 32 vCPUs (Intel Xeon).", "PBEsol single point, with a search for lower electronic states, in the DFT code (232 atoms): 1,065 s on 32 vCPUs (AMD EPYC).", "RPBE single point, with a search for lower electronic states, in the DFT code (232 atoms): 1,194 s on 32 vCPUs (Intel Xeon).", "r²SCAN relaxations of forms, paths and saddles in the DFT code, 4 runs (108 to 109 atoms): 211 to 590 s each on 8 vCPUs (AMD EPYC, Intel Xeon).", "r²SCAN single point, with a search for lower electronic states, in the DFT code (108 atoms): 441 s on 16 vCPUs (AMD EPYC).", "PBEsol single point, with a search for lower electronic states, in the DFT code (108 atoms): 281 s on 16 vCPUs (AMD EPYC).", "RPBE single point, with a search for lower electronic states, in the DFT code (108 atoms): 298 s on 16 vCPUs (AMD EPYC)."]}